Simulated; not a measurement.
{"formula": "TbH3", "space_group": "P-3c1", "property": "Bader charges", "method": {"name": "r²SCAN, with Bader's analysis of the density", "program": "our DFT code", "known_error": "In our tests on ten compounds of lanthanides with 4f in the core, our DFT code's charge on the lanthanide was 0.03 to 0.08 e higher than VASP's, and no other element's differed by more."}, "notes": ["A Bader charge is not an oxidation state: in a salt it's usually smaller, and in an alloy it also counts how the atoms share the space.", "Our own script averages the atoms' charges, and gives any maximum of the density on a bond between two like atoms of a non-metal or metalloid to those atoms.", "Electrons between the atoms, as in an electride, count as an atom's unless the density has a maximum there.", "The remaining notes are on the crystal's structure and ground state.", "Tb is calculated as trivalent, with its 4f electrons held in the core, so their moment and levels are left out. Its PAW file is pslibrary's, regenerated with an added f projector that was set by agreement with VASP."], "caution": "The crystal's structure or ground state is in some doubt; see the notes after the results.", "values": {"mean_charges_e": {"Tb": 1.88, "H": -0.63}, "mean_basin_volumes_Å3": {"Tb": 15.2, "H": 7.9}}, "structure": {"cell": {"a": 6.362, "c": 6.635}, "sites": [["Tb", "6f", 0.3372, 0, 0.25], ["H", "2a", 0, 0, 0.25], ["H", "4d", "1/3", "2/3", 0.1869], ["H", "12g", 0.0309, 0.352, 0.9087]], "relaxed_in": "r²SCAN", "starting_structure": "a calculated one from the Materials Project"}, "ground_state": {"method": "r²SCAN", "program": "our DFT code", "energy_above_hull_meV_per_atom": 0, "magnetic_order_without_4f_moments": "none"}, "notes_on_the_results": {"notes": ["The remaining notes are on the crystal's structure and ground state.", "The ground state's bands, in r²SCAN, touch or overlap only slightly, and that functional can close a real gap."]}, "run_times": {"this_property": ["Our DFT code, r²SCAN single point with Bader charges (24 atoms, 486 k-points): 9 s on 16 vCPUs (AMD EPYC)."]}}